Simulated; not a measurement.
{"formula": "InGaO3", "space_group": "R-3", "property": "dielectric response", "method": {"name": "r²SCAN perturbation theory, at 0 K", "program": "dft", "known_error": "In our tests against measurements, in r²SCAN, electronic permittivities of main-group and closed-shell compounds were typically 4% too high (65 crystals), and static ones under 20 were 4% off (85, mostly measured at room temperature)."}, "notes": ["The indices and the reflectance, at normal incidence, hold well below the gap and above the vibrations, and the polarisability is by Clausius and Mossotti's relation. A single permittivity is a mean over directions, and the single index and the reflectance follow from the mean electronic permittivity. The principal indices are listed lowest first, and the birefringence is their spread.", "Tensors have x along a and y in the plane of a and b, and a Born tensor is that of the atom at its site's listed position, with a row for each direction of the field.", "The listed frequencies are harmonic, at Γ and transverse, with each degenerate set given once. Stability away from Γ wasn't calculated.", "The remaining notes are on the crystal's structure and ground state.", "The gap of an oxide of Zn, Cd, In or tetravalent Sn in r²SCAN is often half the real one."], "structure": {"cell": {"a": 5.226, "c": 14.113}, "sites": [["In", "6c", 0, 0, 0.1382], ["Ga", "6c", 0, 0, 0.3504], ["O", "18f", 0.0223, 0.3797, 0.9216]], "relaxed_in": "r²SCAN", "starting_structure": "a calculated one from the Alexandria database"}, "values": {"static_permittivity": 13.4, "electronic_permittivity": 4.28, "ionic_permittivity": 9.14, "refractive_index": 2.07, "principal_refractive_indices": [2.052, 2.078, 2.078], "birefringence": 0.026, "reflectance_below_the_gap": 0.121, "electronic_polarisability_Å3_per_formula_unit": 6.94, "static_permittivity_tensor": [[12.1, 0, 0], [0, 12.1, 0], [0, 0, 16.2]], "electronic_permittivity_tensor": [[4.32, 0, 0], [0, 4.32, 0], [0, 0, 4.21]], "born_charges_e": [{"site": "In", "mean": 3.34, "tensor": [[3.35, 0.02, 0], [-0.02, 3.35, 0], [0, 0, 3.3]]}, {"site": "Ga", "mean": 3.34, "tensor": [[3.37, -0.05, 0], [0.05, 3.37, 0], [0, 0, 3.28]]}, {"site": "O", "mean": -2.23, "tensor": [[-2.23, -0.11, 0.35], [-0.13, -2.25, -0.21], [0.45, -0.25, -2.19]]}], "infrared_active_frequencies_cm-1": [194, 241, 307, 313, 435, 505, 522, 586], "permittivity_that_each_adds": [0.04, 2.44, 2.71, 1.16, 2.32, 0.37, 0.09, 0.01], "other_optical_frequencies_cm-1": [137, 194, 194, 262, 298, 389, 421, 529, 638, 660], "highest_polar_longitudinal_frequency_cm-1": 646}, "ground_state": {"method": "r²SCAN", "program": "dft", "energy_above_hull_meV_per_atom": 44, "magnetic_order": "none"}, "notes_on_the_results": {"notes": ["Of the 9.14 that the ions add to the mean permittivity, 2.71 comes from the vibration at 307 cm⁻¹ (kinetic energy 87% O and 11% Ga), 2.44 from that at 241 cm⁻¹ (55% O and 39% In) and 2.32 from that at 435 cm⁻¹ (89% O). The polar vibrations' mean frequency, weighted by what each adds and taken over inverse squares, is 307 cm⁻¹.", "The lowest optical vibration's kinetic energy is 81% In and 18% Ga, and the highest one's 100% O.", "The structure's symmetry forbids piezoelectricity.", "The remaining notes are on the crystal's structure and ground state.", "The crystal lies 44 meV per atom above another structure of this formula, a measured one (COD 4031807) in space group P6_3/mmc."]}, "run_times": {"this_property": ["r²SCAN DFPT Γ-point phonons, permittivity and Born charges with their ground state (10 atoms, 5×5×5 k-mesh, further k-points of its own for the field's response): 31 s on 16 vCPUs (AMD EPYC)."]}}